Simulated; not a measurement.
{"formula": "As2O5", "space_group": "P2_12_12_1", "property": "spin–orbit splittings at the band edges", "method": {"name": "r²SCAN with spin–orbit coupling", "program": "dft", "known_error": "In our tests on 11 semiconductors with no atom heavier than tellurium, r²SCAN's split-off energies were typically 5% under the measured ones (in Carrier and Wei, arXiv:cond-mat/0403409), while its gaps are usually too narrow, and its spin splittings have had only one test against measurement (Sakano et al., arXiv:1205.3005)."}, "notes": ["The bands, and so the gap, were made self-consistent with spin–orbit coupling, with no atom moved.", "The remaining notes are on the crystal's structure and ground state.", "The gap in r²SCAN is typically 20 to 30% too narrow, by our tests."], "values": {"r²SCAN_gap_without_the_coupling_eV": 2.52, "r²SCAN_gap_with_the_coupling_eV": 2.52, "valence_top_at": "Γ", "conduction_bottom_at": "Γ", "valence_spin_splitting_meV": 0, "valence_spin_splitting_coefficient_α_eV_Å": "under 0.05", "conduction_spin_splitting_meV": 0, "conduction_spin_splitting_coefficient_α_eV_Å": "under 0.05"}, "structure": {"cell": {"a": 4.643, "b": 8.49, "c": 8.692}, "sites": [["As", "4a", 0.1156, 0.0326, 0.284], ["As", "4a", 0.1221, 0.6528, 0.902], ["O", "4a", 0.0492, 0.0049, 0.4748], ["O", "4a", 0.0965, 0.3161, 0.5408], ["O", "4a", 0.1392, 0.1088, 0.7538], ["O", "4a", 0.1755, 0.52, 0.3306], ["O", "4a", 0.2109, 0.2233, 0.2525]], "relaxed_in": "r²SCAN", "starting_structure": "a measured one from the Crystallography Open Database"}, "ground_state": {"method": "r²SCAN", "program": "dft", "energy_above_hull_meV_per_atom": 0, "magnetic_order": "none"}, "notes_on_the_results": {"notes": ["Without the coupling, neither edge is a threefold level that lies clear of the other bands, so no split-off energy is given.", "Spins at the valence edge: the band's two branches lie within 1 meV of each other. Near Γ they have no splitting that is linear in k, or one with a coefficient under 0.05 eV Å.", "Spins at the conduction edge: the band's two branches lie within 1 meV of each other. Near Γ they have no splitting that is linear in k, or one with a coefficient under 0.05 eV Å."]}, "run_times": {"this_property": ["r²SCAN+SOC single point with band energies (28 atoms, 45 k-points, with a search for the band edges over many further k-points): 2.0 min on 16 vCPUs (AMD EPYC)."]}}